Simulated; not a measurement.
{"formula": "SrAlF5", "space_group": "I4/m", "property": "orbital make-up of the electronic states", "method": {"name": "r²SCAN, with Löwdin's projections of the states", "program": "our DFT code", "known_error": "In our tests on 61 crystals, our DFT code and VASP agreed within 0.05 eV on a centre and 1 point on a share nine times in ten, but another choice of orbitals often changes a share by 10 to 60% of itself, and typically moves a centre by 0.1 eV, or by 0.3 for an early metal's d and 0.7 for a metal's p."}, "notes": ["Our DFT code projects the states on free atoms' orbitals, made orthogonal by Löwdin's method, and our own script averages over energy, so counts and shares are approximate.", "A shell's centre is the mean energy of the middle 80% of its filled states, over all its element's atoms, and its marks are the means around their 10% and 90% points. Its count includes its share of the bonds, so a formally empty shell has one too.", "What a shell has below the lowest energy that is counted, as in the 2s bands of N, O and F, is left out, so its count can be short.", "Energies are from the valence-band top, and states are counted down to −12 eV. A shell may have gaps between its marks, so its centre is a mean and needn't be a level. Weight in a distant band can pull a mark far out, and the centre too.", "The shares of the highest filled and the lowest empty state are means over any states that are degenerate with them. Those within 0.3 eV can differ, since a flatter band nearby can outweigh that state.", "The empty d shell of Sr is projected on for the shares, and not for the counts.", "The d shell of Sr is wide enough to take in part of the neighbours' states, so its weight in the filled states can be too high.", "The remaining notes are on the crystal's structure and ground state.", "The gap of a halide in r²SCAN is typically 25 to 35% too narrow, by our tests."], "caution": "Some of these results are doubtful; see the notes after them.", "structure": {"cell": {"a": 14.127, "c": 7.146}, "sites": [["Sr", "8h", 0.0518, 0.2218, 0], ["Sr", "8h", 0.2536, 0.4307, 0], ["Al", "4c", 0, 0.5, 0], ["Al", "4e", 0, 0, 0.2523], ["Al", "8h", 0.1824, 0.6653, 0], ["F", "2a", 0, 0, 0], ["F", "2b", 0, 0, 0.5], ["F", "4d", 0, 0.5, 0.25], ["F", "8h", 0.065, 0.3905, 0], ["F", "8h", 0.1147, 0.5535, 0], ["F", "8h", 0.2308, 0.2545, 0], ["F", "16i", 0.0422, 0.881, 0.2425], ["F", "16i", 0.1012, 0.7096, 0.173], ["F", "16i", 0.1057, 0.2446, 0.3278]], "relaxed_in": "r²SCAN", "starting_structure": "a calculated one from the Materials Project"}, "values": {"filled_shells": {"Al 3p": {"electrons_per_atom": 0.5, "centre_eV": -3.17, "lower_mark_eV": -5.0, "upper_mark_eV": -1.6}, "F 2p": {"electrons_per_atom": 5.7, "centre_eV": -1.69, "lower_mark_eV": -3.8, "upper_mark_eV": -0.4}}, "shares_within_0.3_eV_of_the_valence_band_top_percent": {"F 2p": 99, "Sr 4d": 1, "the rest": 1}, "shares_within_0.3_eV_of_the_conduction_band_bottom_percent": {"Sr 4d": 6, "F 2p": 2, "Al 3p": 2, "the rest": 91}, "shares_of_the_highest_filled_state_percent": {"F 2p": 99, "the rest": 1}, "shares_of_the_lowest_empty_state_percent": {"Sr 4d": 4, "F 2p": 1, "Al 3p": 1, "the rest": 94}}, "ground_state": {"method": "r²SCAN", "program": "our DFT code", "energy_above_hull_meV_per_atom": 11, "magnetic_order": "none"}, "notes_on_the_results": {"notes": ["The rest of the states lies in shells that aren't named, such as most elements' outer s, or in no orbital, as between the atoms. At the conduction-band bottom it is so large that the named shells are a poor description. Most metals' empty p shells aren't projected on, so their neighbours' counts and shares take in part of that weight.", "The remaining notes are on the crystal's structure and ground state.", "The crystal's relaxation began in space group I4 with 56 atoms in the primitive cell, and ended within 0.03 Å of the higher symmetry of space group I4/m.", "The crystal lies 11 meV per atom above another structure of this formula, a measured one (COD 1545625) in space group P2_1/c."]}, "run_times": {"this_property": ["Our DFT code, r²SCAN single point with density of states, 2 runs (56 atoms, 4×4×4 k-mesh, 9×9×9 k-mesh for the density of states): 8.8 to 10 min each on 16 vCPUs (Intel Xeon).", "Of these, the runs added for the analysis of the shells (methods run: r²SCAN) used 2.7 vCPU-hours.", "Of these, the runs added for the analysis of the band edges (methods run: r²SCAN) used 2.4 vCPU-hours.", "A calculation may also rest on runs that weren't added for it."]}}